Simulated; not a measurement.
{"material": "amorphous B₅₁Ti₂₅Al₂₄ oxide", "family": "silicate glasses and oxynitrides", "design": {"base": "B", "second": "Al", "second_percent": 24, "third": "Ti", "third_percent": 25, "fourth": null, "fourth_percent": 0, "nitrogen": 0}, "nominal_atomic_percent": {"Al": 9.14, "B": 19.43, "O": 61.9, "Ti": 9.52}, "method": "One cell of this glass, which learned potentials quenched from the melt and DFT then relaxed. One cell's values scatter about the glass's. Springs kept the hot anions from pairing. So fast a quench leaves more disorder than a real glass has, and the composition may really crystallise or unmix. VASP then calculated the cells in r²SCAN+rVV10 at one k-point, without spin. A cell counts as relaxed if no force is over 0.15 eV/Å. A learned potential proposes how the ions follow a strain or a field, and directions in which it slides are pinned. That can leave one cell's modulus a fifth too high. The moduli are Voigt's averages, an upper bound. Neighbours are counted within 1.32 times the cation's usual distance to its three nearest anions, and their means are over the cations. The mean bond length averages each kind of bond's median. The formation energy is from the elements' crystals and molecules, whose runs had their own cutoff and k-meshes, with no correction. The electrons' responses are plain r²SCAN's. The spectrum is of independent electrons on a finer mesh, with the empty bands raised by HSE06's shift. Tauc's line is fitted where α is 30,000 to 200,000 per cm, and no gap is given where it ends well below the cells' lowest transitions. The index is at 633 nm, from ε∞ in a finite field, with that spectrum's dispersion.", "check_against_measurements": {"summary": "Against measurements on dense films and bulk glasses of oxides and oxynitrides, this method's mean error, and its root-mean-square error in a change, were: density 1% low and 5% (45 cases); Young's modulus 18% low and 21% (29 cases); index 1% high and 3% (34 cases); dielectric constant κ 3% low and 37% (76 cases); Tauc gap 13% low and 23% (31 cases, and 1 with no value). Over amorphous materials of all sorts, they were 1% high and 2% for 50 bond lengths, and 1% high and 13% for 53 coordination numbers. No formation energy or thermal conductivity was compared.", "properties": {"density": {"bar": "met", "least_change_taken_as_resolved": "12%"}, "Young's modulus": {"bar": "missed, with an error in a change of 21% (23% among films), against a bar of 11% and 64% for predicting no change", "least_change_taken_as_resolved": "26%"}, "refractive index": {"bar": "missed, with an error in a change of 4.1% among films, against a bar of 3.5% and 19% for predicting no change", "least_change_taken_as_resolved": "7%"}, "dielectric constant κ": {"bar": "missed, with an error in a change of 37% (45% among films), against a bar of 15% and 90% for predicting no change", "least_change_taken_as_resolved": "57%"}, "Tauc gap": {"bar": "missed, with an error in a change of 23%, against a bar of 9% and 39% for predicting no change", "least_change_taken_as_resolved": "26%"}, "mean bond length": {"bar": "missed, with an error in a change of 2.7% among films, against a bar of 2% and 22% for predicting no change", "least_change_taken_as_resolved": "4%"}, "mean coordination number": {"bar": "missed, with an error in a change of 13% (15% among films), against a bar of 10% and 69% for predicting no change", "least_change_taken_as_resolved": "17%"}}}, "atoms_in_the_cell": {"Al": 9, "B": 19, "O": 60, "Ti": 9}, "density_g_per_cm3": 2.69, "youngs_modulus_gpa": 76.39, "mean_coordination": 3.919, "mean_bond_length_angstrom": 1.661, "formation_energy_ev_per_atom": -2.881, "static_dielectric_constant": 7.538, "refractive_index": 1.752, "tauc_gap_ev": 4.607, "bulk_modulus_gpa": 61.214, "shear_modulus_gpa": 29.563, "electronic_dielectric_constant": 2.982, "hse06_gap_between_levels_at_gamma_ev": 4.303, "failures": [], "structure_from_the_learned_potential": {"cubic_cell_side_angstrom": 10.428, "positions_angstrom": {"Al": [[5.252, 2.304, 8.878], [2.46, 1.047, 8.109], [5.185, 10.163, 9.479], [6.346, 9.699, 1.821], [3.415, 8.88, 1.176], [4.704, 3.756, 3.249], [4.388, 2.154, 5.83], [9.278, 8.412, 0.308], [2.605, 4.313, 8.615]], "B": [[4.02, 7.592, 5.402], [7.621, 9.219, 8.477], [6.979, 2.037, 7.246], [7.135, 6.276, 0.36], [7.018, 7.198, 7.104], [1.005, 0.134, 0.703], [9.06, 0.105, 1.539], [1.653, 2.38, 10.396], [5.518, 1.931, 1.339], [0.715, 7.065, 3.525], [6.734, 5.463, 2.695], [5.648, 9.069, 4.299], [9.859, 9.854, 5.518], [8.84, 6.509, 2.327], [5.846, 1.134, 3.868], [9.333, 2.583, 1.717], [7.746, 5.087, 6.177], [7.917, 0.98, 5.269], [2.625, 8.485, 3.765]], "O": [[5.269, 8.063, 5.195], [6.387, 7.334, 10.201], [6.421, 5.609, 1.38], [8.861, 8.923, 9.073], [3.96, 3.879, 5.817], [5.645, 1.806, 6.996], [9.032, 1.288, 2.134], [6.524, 4.491, 6.439], [0.726, 1.379, 0.224], [4.348, 3.718, 8.402], [6.389, 8.722, 3.224], [3.6, 5.946, 8.486], [8.691, 10.337, 4.977], [5.721, 1.578, 0.037], [8.45, 6.961, 1.045], [7.881, 6.446, 6.366], [4.056, 0.937, 8.823], [3.307, 7.42, 0.184], [1.94, 1.598, 3.378], [2.162, 3.086, 0.976], [7.668, 5.391, 9.758], [5.349, 10.387, 4.56], [8.636, 3.048, 0.644], [7.123, 1.54, 4.344], [1.439, 7.428, 7.829], [5.873, 6.612, 7.633], [4.507, 8.785, 8.584], [7.074, 2.693, 8.482], [6.86, 10.196, 8.975], [3.591, 8.774, 2.886], [0.597, 10.329, 4.968], [4.985, 3.088, 1.672], [3.024, 4.361, 3.401], [0.394, 7.838, 10.065], [8.853, 4.353, 5.872], [5.892, 4.941, 3.594], [10.08, 6.888, 2.687], [2.891, 8.304, 5.091], [1.201, 6.143, 4.409], [2.008, 2.571, 9.053], [8.016, 5.816, 3.119], [9.896, 8.935, 6.49], [1.299, 10.213, 8.291], [7.999, 1.53, 6.555], [8.042, 9.663, 1.237], [10.238, 9.88, 1.124], [1.359, 8.235, 3.282], [2.881, 1.371, 6.361], [10.22, 3.346, 2.379], [1.702, 4.543, 7.009], [7.269, 8.496, 7.376], [3.816, 6.275, 5.805], [2.195, 10.02, 0.742], [5.007, 9.511, 0.7], [0.239, 1.961, 6.59], [1.099, 3.486, 4.818], [4.861, 2.19, 4.148], [1.513, 5.124, 9.75], [5.925, 0.962, 2.331], [9.744, 3.872, 8.388]], "Ti": [[10.386, 3.723, 6.669], [0.292, 8.757, 8.114], [1.84, 6.816, 9.525], [1.594, 3.217, 2.77], [4.867, 5.083, 7.023], [2.353, 4.941, 5.194], [1.369, 1.493, 5.184], [8.34, 3.793, 9.466], [4.811, 7.237, 9.261]]}}, "structure_relaxed_by_dft": {"cubic_cell_side_angstrom": 10.432, "positions_angstrom": {"Al": [[5.25, 2.301, 8.875], [2.459, 1.037, 8.103], [5.184, 10.163, 9.48], [6.348, 9.693, 1.821], [3.422, 8.868, 1.186], [4.708, 3.762, 3.257], [4.388, 2.149, 5.829], [9.28, 8.413, 0.303], [2.602, 4.319, 8.615]], "B": [[4.031, 7.595, 5.42], [7.618, 9.23, 8.47], [6.984, 2.05, 7.249], [7.132, 6.292, 0.367], [7.014, 7.204, 7.084], [1.011, 0.122, 0.7], [9.06, 0.101, 1.535], [1.66, 2.376, 10.391], [5.524, 1.932, 1.34], [0.716, 7.068, 3.533], [6.717, 5.491, 2.714], [5.666, 9.072, 4.313], [9.861, 9.855, 5.518], [8.843, 6.517, 2.334], [5.849, 1.138, 3.863], [9.343, 2.587, 1.726], [7.752, 5.085, 6.16], [7.922, 0.997, 5.263], [2.628, 8.493, 3.787]], "O": [[5.281, 8.068, 5.215], [6.389, 7.344, 10.186], [6.396, 5.658, 1.399], [8.858, 8.93, 9.075], [3.946, 3.87, 5.826], [5.646, 1.82, 6.996], [9.032, 1.287, 2.123], [6.533, 4.482, 6.442], [0.738, 1.373, 0.223], [4.351, 3.725, 8.409], [6.4, 8.722, 3.228], [3.597, 5.949, 8.485], [8.694, 10.352, 4.981], [5.701, 1.577, 0.032], [8.45, 6.962, 1.042], [7.873, 6.451, 6.338], [4.057, 0.93, 8.81], [3.312, 7.415, 0.19], [1.953, 1.598, 3.379], [2.172, 3.081, 0.975], [7.655, 5.372, 9.782], [5.365, 10.392, 4.573], [8.675, 3.065, 0.637], [7.126, 1.557, 4.335], [1.449, 7.43, 7.835], [5.873, 6.61, 7.63], [4.496, 8.786, 8.579], [7.075, 2.692, 8.495], [6.851, 10.215, 8.956], [3.596, 8.761, 2.898], [0.603, 10.337, 4.978], [5.017, 3.102, 1.685], [3.028, 4.354, 3.41], [0.39, 7.834, 10.066], [8.865, 4.357, 5.852], [5.873, 4.967, 3.615], [10.086, 6.892, 2.686], [2.897, 8.311, 5.117], [1.203, 6.138, 4.412], [2.014, 2.569, 9.045], [8.01, 5.833, 3.129], [9.899, 8.927, 6.487], [1.298, 10.208, 8.303], [8.006, 1.552, 6.549], [8.037, 9.663, 1.234], [10.238, 9.879, 1.108], [1.356, 8.247, 3.309], [2.882, 1.371, 6.363], [10.229, 3.339, 2.409], [1.69, 4.549, 7.017], [7.268, 8.496, 7.375], [3.826, 6.27, 5.809], [2.2, 10.002, 0.744], [5.01, 9.503, 0.696], [0.242, 1.959, 6.599], [1.11, 3.483, 4.83], [4.856, 2.193, 4.147], [1.513, 5.122, 9.76], [5.919, 0.952, 2.33], [9.751, 3.887, 8.387]], "Ti": [[10.387, 3.725, 6.667], [0.29, 8.756, 8.112], [1.838, 6.819, 9.538], [1.607, 3.213, 2.761], [4.876, 5.08, 7.018], [2.349, 4.94, 5.197], [1.369, 1.5, 5.187], [8.344, 3.788, 9.463], [4.809, 7.235, 9.252]]}}, "run_times": ["melt and quench on the learned potential PET-MAD-S 1.6 (with VASP's single points, to correct its pressure), 6 runs (97 to 100 atoms): 6,352 to 8,248 s each on 4 vCPUs (AMD EPYC).", "r²SCAN+rVV10 relaxation in VASP, 6 runs (97 to 100 atoms): 403 to 1,214 s each on 16 vCPUs (AMD EPYC, Intel Xeon).", "r²SCAN response to a field in VASP, 4 runs (97 to 100 atoms): 625 to 1,627 s each on 16 vCPUs (AMD EPYC, Intel Xeon).", "r²SCAN+rVV10 force constants in VASP, 4 runs (97 to 100 atoms): 426 to 655 s each on 16 vCPUs (AMD EPYC, Intel Xeon).", "r²SCAN+rVV10 elastic constants in VASP, 5 runs (97 to 100 atoms): 808 to 1,189 s each on 16 vCPUs (AMD EPYC).", "HSE06 levels in VASP, 4 runs (97 to 100 atoms): 159 to 177 s each on 16 vCPUs (AMD EPYC).", "r²SCAN optical spectrum in VASP, 4 runs (97 to 100 atoms): 362 to 618 s each on 16 vCPUs (AMD EPYC, Intel Xeon).", "r²SCAN response to a field in VASP (again, by damped steps, as the Born charges had missed their sum rule) (100 atoms): 2,001 s on 16 vCPUs (AMD EPYC).", "r²SCAN+rVV10 elastic constants in VASP, with no result: 1,038 s on 16 vCPUs (AMD EPYC)."]}